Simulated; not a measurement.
{"formula": "MgCu4Zn3", "space_group": "P4/mmm", "property": "orbital make-up of the electronic states", "method": {"name": "r²SCAN, with Löwdin's projections of the states", "program": "our DFT code", "known_error": "In our tests on 61 crystals, our DFT code and VASP agreed within 0.05 eV on a centre and 1 point on a share nine times in ten, but another choice of orbitals often changes a share by 10 to 60% of itself, and typically moves a centre by 0.1 eV, or by 0.3 for an early metal's d and 0.7 for a metal's p."}, "notes": ["Our DFT code projects the states on free atoms' orbitals, made orthogonal by Löwdin's method, and our own script averages over energy, so counts and shares are approximate.", "A shell's centre is the mean energy of the middle 80% of its filled states, over all its element's atoms, and its marks are the means around their 10% and 90% points. Its count includes its share of the bonds, so a formally empty shell has one too.", "In our tests against measurement (in arXiv:1505.05245 and arXiv:2007.11150), r²SCAN put the d states of Zn and Cd 1.6 to 3.2 eV too high.", "Energies are from the Fermi level, and states are counted down to −12 eV, or −17 for Zn 3d. A shell may have gaps between its marks, so its centre is a mean and needn't be a level. Weight in a distant band can pull a mark far out, and the centre too.", "Densities of states are of both spins, and are converged to about 5%, except beside narrow peaks and in dips. Those at the Fermi level are averaged over about 0.1 eV, so beside a steep edge they take in its tail."], "caution": "Some of these results are doubtful; see the notes after them.", "structure": {"cell": {"a": 4.105, "c": 6.174}, "sites": [["Mg", "1a", 0, 0, 0], ["Cu", "4i", 0, 0.5, 0.2638], ["Zn", "1b", 0, 0, 0.5], ["Zn", "1c", 0.5, 0.5, 0], ["Zn", "1d", 0.5, 0.5, 0.5]], "relaxed_in": "r²SCAN", "starting_structure": "a calculated one from the Alexandria database"}, "values": {"filled_shells": {"Cu 3d": {"electrons_per_atom": 9.8, "centre_eV": -3.36, "lower_mark_eV": -4.4, "upper_mark_eV": -2.6}, "Zn 3d": {"electrons_per_atom": 10.0, "centre_eV": -7.66, "lower_mark_eV": -8.0, "upper_mark_eV": -7.1}}, "states_at_the_fermi_level_per_eV_per_atom": 0.25, "mean_states_per_eV_per_atom_in_ranges_from_the_fermi_level": {"−1.5 to 0 eV": 0.31, "−0.3 to 0 eV": 0.26, "0 to 0.3 eV": 0.24, "0 to 1.5 eV": 0.2}, "shares_at_the_fermi_level_percent": {"Cu 3d": 13, "Zn 3d": 1, "the rest": 86}, "states_at_the_fermi_level_per_eV_per_atom_of_its_element": {"Cu 3d": 0.065, "Zn 3d": 0.006}}, "ground_state": {"method": "r²SCAN", "program": "our DFT code", "energy_above_hull_meV_per_atom": 42, "magnetic_order": "none"}, "notes_on_the_results": {"notes": ["Within 1.5 eV of the Fermi level the density of states, per eV and atom and averaged over about 0.1 eV, is highest (0.37) at −1.35 eV. Within 1.5 eV of the Fermi level it is lowest (0.16) at +1.40 eV.", "The rest of the states lies in shells that aren't named, such as most elements' outer s, or in no orbital, as between the atoms. At the Fermi level it is so large that the named shells are a poor description. Most metals' empty p shells aren't projected on, so their neighbours' counts and shares take in part of that weight."]}, "run_times": {"this_property": ["Our DFT code, r²SCAN single point with density of states (8 atoms, 486 k-points, 2,816-point k-mesh for the density of states): 12 s on 16 vCPUs (AMD EPYC)."]}}